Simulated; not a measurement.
{"formula": "FeIn2Cl8", "space_group": "C2/m", "property": "refractive index and optical absorption", "method": {"name": "r²SCAN+U+rVV10 by independent particles, moved to HSE06's gap, without excitons, local fields, phonons or spin–orbit coupling", "program": "dft", "known_error": "We have no test on magnets, and in our tests on 54 other crystals with direct gaps over 1.2 eV, it missed the refractive index measured below the gap by 3% on average."}, "notes": ["In a magnet one shift for all transitions is crude, and those within an ion's own shell, which colour many such crystals, are missing. Local fields would lower the index and the absorption most for light polarised perpendicular to its chains.", "Spin–orbit coupling, which is left out, may change the gap and this spectrum.", "The onsets share the error of HSE06's gap. In our tests on 44 magnetic insulators of 3d metals, HSE06 missed the measured gap, mostly an edge of absorption, by 0.7 eV on average, and was usually too wide.", "The remaining notes are on the crystal's structure and ground state.", "In our tests on five chlorides and bromides, the gap in r²SCAN with a U was up to 1.5 eV too narrow.", "r²SCAN+U+rVV10 can choose the wrong magnetic order, or give one to a crystal that really has none."], "caution": "The crystal's structure or ground state is in some doubt; see the notes after the results.", "values": {"refractive_index_at_long_wavelengths": 1.77, "electronic_permittivity": 3.13, "refractive_index_at_589_nm": 1.81, "refractive_index_at_589_nm_by_polarisation": {"along b": 1.76, "at 35° from a": 1.81, "at 37° from c": 1.86}, "birefringence_at_long_wavelengths": 0.085, "birefringence_at_589_nm": 0.096, "abbe_number": 27, "onset_of_direct_absorption_at_1_per_μm_eV": 4.13, "onset_above_band_gap_eV": 0.72, "onset_of_direct_absorption_at_10_per_μm_eV": 4.35, "direct_absorption_at_589_nm_per_μm": 0, "efficiency_of_an_ideal_solar_cell_0.5_μm_thick_by_direct_absorption_percent": 0.1}, "structure": {"cell": {"a": 15.079, "b": 6.834, "c": 6.212, "beta": 87.28}, "sites": [["Fe", "2a", 0, 0, 0], ["In", "4i", 0.1491, 0, 0.5566], ["Cl", "4i", 0.1472, 0, 0.1716], ["Cl", "4i", 0.298, 0, 0.6441], ["Cl", "8j", 0.0608, 0.2486, 0.7434]], "relaxed_in": "r²SCAN+U+rVV10 (U = 2.5 eV on Fe)", "starting_structure": "a guess, made by putting other elements into a known structure and scaling its cell"}, "ground_state": {"method": "r²SCAN+U+rVV10", "program": "dft", "energy_above_hull_meV_per_atom": 109, "magnetic_order": "antiferromagnetic", "kind_of_order_is_decided_in_this_method": false}, "notes_on_the_results": {"notes": ["Every transition is moved up by 0.46 eV, which makes the least direct gap 3.43 eV, as in HSE06. That is also its band gap, to within 0.02 eV.", "The transition across r²SCAN+U+rVV10's least direct gap is forbidden or nearly so: its Kane energy 2|p|²/m is under 0.01 eV. The first transition at that point whose mean Kane energy is 1 eV or more lies 1.04 eV higher.", "Direct absorption that is under 1 per μm, but can still matter in a thick piece, begins at the least direct gap of 3.43 eV.", "Some polarisation reaches 1 per μm at 4.11 eV, and at 4.45 eV all of them do, a spread of 0.34 eV. The first polarisation lies at 31° from c and the last at 37° from a, 81° apart.", "Up to 10 eV, the mean ε₂, smoothed by 0.1 eV, has peaks of 0.62 at 4.4 eV, 1.9 at 5.9 eV and 2.2 at 7.0 eV.", "The remaining notes are on the crystal's structure and ground state.", "The crystal's relaxation moved far from the starting structure.", "The magnetic order is undecided, since the lowest states are too close to rank with confidence.", "The gap depends on the order: in r²SCAN+U+rVV10 and on the same k-points, another state, with a net moment of 4.0 μB per formula unit, has a gap that is 0.13 eV narrower."]}, "run_times": {"this_property": ["HSE06 single point with band energies, 2 runs (22 atoms, 12 k-points, bands at 7 k-points, spin-polarised): 77 s to 2.2 min each on 32 vCPUs (Intel Xeon).", "PBEsol+U single point, 2 runs (22 atoms, 6 k-points, spin-polarised): 13 to 29 s each on 4 vCPUs (Intel Xeon).", "PBEsol+U search for the lowest filling of the orbitals (22 atoms, 6 k-points, spin-polarised, light settings): 24 s on 4 vCPUs (Intel Xeon).", "r²SCAN+U+rVV10 single point with independent-particle optics (22 atoms, 64 k-points, 32-point k-mesh for the optics, 221 bands, k·p interpolation between the k-points, spin-polarised): 3.5 min on 16 vCPUs (Intel Xeon).", "r²SCAN+U+rVV10 single point with independent-particle optics (22 atoms, 64 k-points, 1 k-point for the optics, 58 empty bands, spin-polarised): 2.7 min on 16 vCPUs (Intel Xeon).", "Together these used 3.6 vCPU-hours."]}}